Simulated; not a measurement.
{"formula": "Ba4In6O13", "space_group": "Iba2", "property": "vacancy", "of": {"defect": "Ba vacancy", "charge": 0}, "method": {"name": "r²SCAN supercell, relaxed in a fixed cell", "program": "dft", "known_error": "In 25 pure metals the vacancy's energy was 0.3 eV from the measured one on average and up to 1.1 eV off, and five vacancies other than O's in compounds with a gap were 0.2 to 1.1 eV too low; no alloy or metallic compound was checked, and of magnetic compounds only two oxides, whose O vacancies were 0.3 and 0.9 eV too high."}, "notes": ["Only the neutral defect was calculated, though in a crystal with a gap a charged one may cost less.", "An element's sites are numbered in the order in which the structure lists them.", "The remaining notes are on the crystal's structure and ground state.", "The gap of an oxide of Zn, Cd, In or tetravalent Sn in r²SCAN is often half the real one."], "structure": {"cell": {"a": 11.88, "b": 21.009, "c": 5.822}, "sites": [["Ba", "8c", 0.1234, 0.3362, 0], ["Ba", "8c", 0.1313, 0.1559, 0.007], ["In", "8c", 0.1061, 0.4523, 0.5023], ["In", "8c", 0.124, 0.2471, 0.5014], ["In", "8c", 0.1284, 0.0368, 0.5635], ["O", "4a", 0, 0, 0.2895], ["O", "8c", 0.0035, 0.2404, 0.7581], ["O", "8c", 0.0774, 0.4545, 0.8696], ["O", "8c", 0.117, 0.3547, 0.4813], ["O", "8c", 0.1322, 0.1319, 0.4981], ["O", "8c", 0.2195, 0.0351, 0.8968], ["O", "8c", 0.2492, 0.2472, 0.2497]], "relaxed_in": "r²SCAN", "starting_structure": "a calculated one from the Materials Project"}, "values": {"formation_energy_with_its_atom_put_in_its_element_eV": null, "element_as": null, "change_of_net_moment_muB": null}, "ground_state": {"method": "r²SCAN", "program": "dft", "energy_above_hull_meV_per_atom": 32, "magnetic_order": "none"}, "notes_on_the_results": {"notes": ["Its energy isn't settled. The electrons or holes that it frees crowd the bands of so small a supercell, which can make its energy far too high. In a supercell of 92 atoms that repeats every 11.6 Å, the calculation gave 7.16 eV for the vacancy on Ba2, against bcc Ba (space group Im-3m). That is after 1.37 eV was taken off, by an estimate, for electrons or holes that crowd the bands. The cell's net moment changed by 0.21 μB. A lone vacancy's energy in this crystal may be very different, so nothing here counts as a value. A learned potential (PET-OMat) gave DFT its first guess. Eight further starting structures for DFT had a new bond between two of the vacancy's anions. Those gave no clearly lower form."]}, "run_times": {"this_property": ["The learned potential PET-OMat, relaxations of a supercell with a vacancy (91 atoms, 2 defect positions): 1.8 min on 16 vCPUs (AMD EPYC).", "r²SCAN relaxation in a fixed cell, 16 runs (9 k-points): from 52 s (91 atoms, 6 steps) to 2.1 min (91 atoms, spin-polarised, 4 steps) on 16 vCPUs (AMD EPYC), summing to 26 min.", "r²SCAN single point, 28 runs: from 29 s (46 atoms, 64 k-points) to 6.2 min (91 atoms, 32 k-points, spin-polarised) on 16 vCPUs (AMD EPYC), summing to 56 min.", "r²SCAN single point (46 atoms, 18 k-points): 55 s on 4 vCPUs (AMD EPYC).", "Together these used 22 vCPU-hours.", "Its runs, timed or not, include those on the perfect crystal, but not any shared ones behind its element's energy."]}}